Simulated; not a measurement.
{"series": "Al0.67Sc0.33N with n Ca on cation sites and n O on anion sites, in a cell of 48 formula units, stress-free", "what_changes": "the number n", "about": "These values are gathered from the members' own records, and the series may have further members that aren't given here. A pair of members is compared in the methods that have both. The methods disagree on it if two put it in opposite orders, each by more than any stated margin, and it's otherwise too close to tell if one is within that margin. Signs are counted likewise. A percentage is null where the mean size is within the margin. Agreement between methods doesn't show that they're right.", "quantities": [{"quantity": "the rock salt phase's energy over the wurtzite phase's, in meV per formula unit", "methods_and_checks": ["DFT, from structures that the learned potential PET-MAD proposed. Each semilocal functional has its own relaxations, and any other method is a single point on those of r²SCAN+rVV10. Rock salt's cations are always quasi-random. The nearest checks against measurements follow, for r²SCAN+rVV10. The dopant's share past which rock salt is lower than wurtzite, against where it first appears in films: 33% off on 4 values (mark 25%). This missed our marks. It's 49% against 35 to 40% in AlScN, 37% against 58% in ZnMgO, and 19% against 30% in AlCrN."], "members": [{"member": "n = 0 (Al32Sc16N48)", "r²SCAN+rVV10": 101.9, "r²SCAN": 147.4, "PBEsol": 26.4, "LDA": 3.3, "HSE06": 109.0}, {"member": "n = 1 (Al31Sc16CaN47O)", "r²SCAN+rVV10": 112.9, "r²SCAN": 157.7, "PBEsol": 41.0, "LDA": 18.2, "HSE06": 123.1}, {"member": "n = 2 (Al30Sc16Ca2N46O2)", "r²SCAN+rVV10": 131.0, "r²SCAN": 175.3, "PBEsol": 59.4, "LDA": 36.8, "HSE06": 144.2}, {"member": "n = 4 (Al28Sc16Ca4N44O4)", "r²SCAN+rVV10": 127.0, "r²SCAN": 170.6, "PBEsol": 63.7, "LDA": 39.0, "HSE06": 146.4}], "agreement": {"margin": 2.0, "all methods": {"on_each_member's_sign": {"agree": 4, "disagree": 0}, "on_each_pair's_order": {"agree": 5, "disagree": 1}}, "r²SCAN against r²SCAN+rVV10": {"on_each_member's_sign": {"agree": 4, "disagree": 0}, "on_each_pair's_order": {"agree": 6, "disagree": 0}, "mean_difference": 44.5, "mean_absolute_difference_as_percent_of_the_mean_size": 37.7, "mean_absolute_difference_in_changes_between_members_as_percent_of_their_mean_size": 6.1}, "PBEsol against r²SCAN+rVV10": {"on_each_member's_sign": {"agree": 4, "disagree": 0}, "on_each_pair's_order": {"agree": 5, "disagree": 1}, "mean_difference": -70.6, "mean_absolute_difference_as_percent_of_the_mean_size": 59.7, "mean_absolute_difference_in_changes_between_members_as_percent_of_their_mean_size": 36.4}, "LDA against r²SCAN+rVV10": {"on_each_member's_sign": {"agree": 4, "disagree": 0}, "on_each_pair's_order": {"agree": 5, "disagree": 1}, "mean_difference": -93.9, "mean_absolute_difference_as_percent_of_the_mean_size": 79.4, "mean_absolute_difference_in_changes_between_members_as_percent_of_their_mean_size": 31.9}, "HSE06 against r²SCAN+rVV10": {"on_each_member's_sign": {"agree": 4, "disagree": 0}, "on_each_pair's_order": {"agree": 5, "disagree": 1}, "mean_difference": 12.5, "mean_absolute_difference_as_percent_of_the_mean_size": 10.6, "mean_absolute_difference_in_changes_between_members_as_percent_of_their_mean_size": 39.3}}}, {"quantity": "the wurtzite phase's gap, in eV", "methods_and_checks": ["DFT, from structures that the learned potential PET-MAD proposed. Each semilocal functional has its own relaxations, and any other method is a single point on those of r²SCAN+rVV10. The gap counts a defect's level. The nearest checks against measurements follow. The HSE06 gap, against AlScN, AlBN, AlYN and ZnMgO films: 12% off on 13 values (mark 10%); the changes are 39% off; 7 of 8 go the right way. This missed our marks."], "members": [{"member": "n = 0 (Al32Sc16N48)", "r²SCAN+rVV10": 3.7, "r²SCAN": 3.75, "PBEsol": 3.19, "LDA": 3.14, "HSE06": 4.58}, {"member": "n = 1 (Al31Sc16CaN47O)", "r²SCAN+rVV10": 3.76, "r²SCAN": 3.8, "PBEsol": 3.25, "LDA": 3.19, "HSE06": 4.63}, {"member": "n = 2 (Al30Sc16Ca2N46O2)", "r²SCAN+rVV10": 3.17, "r²SCAN": 3.21, "PBEsol": 2.75, "LDA": 2.68, "HSE06": 4.09}, {"member": "n = 4 (Al28Sc16Ca4N44O4)", "r²SCAN+rVV10": 3.4, "r²SCAN": 3.43, "PBEsol": 2.99, "LDA": 2.95, "HSE06": 4.3}], "agreement": {"margin": 0.03, "all methods": {"on_each_member's_sign": {"agree": 4, "disagree": 0}, "on_each_pair's_order": {"agree": 6, "disagree": 0}}, "r²SCAN against r²SCAN+rVV10": {"on_each_member's_sign": {"agree": 4, "disagree": 0}, "on_each_pair's_order": {"agree": 6, "disagree": 0}, "mean_difference": 0.04, "mean_absolute_difference_as_percent_of_the_mean_size": 1.1, "mean_absolute_difference_in_changes_between_members_as_percent_of_their_mean_size": 2.9}, "PBEsol against r²SCAN+rVV10": {"on_each_member's_sign": {"agree": 4, "disagree": 0}, "on_each_pair's_order": {"agree": 6, "disagree": 0}, "mean_difference": -0.462, "mean_absolute_difference_as_percent_of_the_mean_size": 13.2, "mean_absolute_difference_in_changes_between_members_as_percent_of_their_mean_size": 18.8}, "LDA against r²SCAN+rVV10": {"on_each_member's_sign": {"agree": 4, "disagree": 0}, "on_each_pair's_order": {"agree": 6, "disagree": 0}, "mean_difference": -0.517, "mean_absolute_difference_as_percent_of_the_mean_size": 14.8, "mean_absolute_difference_in_changes_between_members_as_percent_of_their_mean_size": 20.8}, "HSE06 against r²SCAN+rVV10": {"on_each_member's_sign": {"agree": 4, "disagree": 0}, "on_each_pair's_order": {"agree": 6, "disagree": 0}, "mean_difference": 0.892, "mean_absolute_difference_as_percent_of_the_mean_size": 25.4, "mean_absolute_difference_in_changes_between_members_as_percent_of_their_mean_size": 8.2}}}, {"quantity": "the barrier to uniform reversal by the layered hexagonal structure, in meV per formula unit", "methods_and_checks": ["DFT, from structures that the learned potential PET-MAD proposed. Each semilocal functional has its own relaxations, and any other method is a single point on those of r²SCAN+rVV10. A barrier is its top over the starting state, so it leaves out the larger climb from any lower structure on the way. Barriers have no measured values. The nearest checks against measurements follow, for r²SCAN+rVV10. The steepest slope of a uniform reversal's energy against its polarisation, in stress-free cells, against alloy films' coercive fields: 4.0 times as large on 9 values (mark 50%). This missed our marks. In clamped AlScN it's 6 times. Films switch by nuclei and moving walls. That slope's relative changes, against those of coercive fields: the changes are 39% off; 12 of 14 go the right way. This met our marks."], "members": [{"member": "n = 0 (Al32Sc16N48)", "r²SCAN+rVV10": 81.8, "r²SCAN": 91.2, "PBEsol": 52.7, "LDA": 46.0, "HSE06": 80.3}, {"member": "n = 1 (Al31Sc16CaN47O)", "r²SCAN+rVV10": 84.9, "r²SCAN": 93.9, "PBEsol": 57.3, "LDA": 51.0, "HSE06": 84.4}, {"member": "n = 2 (Al30Sc16Ca2N46O2)", "r²SCAN+rVV10": 91.2, "r²SCAN": 100.0, "PBEsol": 60.8, "LDA": 54.7, "HSE06": 90.6}, {"member": "n = 4 (Al28Sc16Ca4N44O4)", "r²SCAN+rVV10": 97.9, "r²SCAN": 107.6, "PBEsol": 67.0, "LDA": 58.9, "HSE06": 99.1}], "agreement": {"margin": 2.0, "all methods": {"on_each_member's_sign": {"agree": 4, "disagree": 0}, "on_each_pair's_order": {"agree": 6, "disagree": 0}}, "r²SCAN against r²SCAN+rVV10": {"on_each_member's_sign": {"agree": 4, "disagree": 0}, "on_each_pair's_order": {"agree": 6, "disagree": 0}, "mean_difference": 9.22, "mean_absolute_difference_as_percent_of_the_mean_size": 10.4, "mean_absolute_difference_in_changes_between_members_as_percent_of_their_mean_size": 5.7}, "PBEsol against r²SCAN+rVV10": {"on_each_member's_sign": {"agree": 4, "disagree": 0}, "on_each_pair's_order": {"agree": 6, "disagree": 0}, "mean_difference": -29.5, "mean_absolute_difference_as_percent_of_the_mean_size": 33.2, "mean_absolute_difference_in_changes_between_members_as_percent_of_their_mean_size": 20.5}, "LDA against r²SCAN+rVV10": {"on_each_member's_sign": {"agree": 4, "disagree": 0}, "on_each_pair's_order": {"agree": 6, "disagree": 0}, "mean_difference": -36.3, "mean_absolute_difference_as_percent_of_the_mean_size": 40.8, "mean_absolute_difference_in_changes_between_members_as_percent_of_their_mean_size": 29.3}, "HSE06 against r²SCAN+rVV10": {"on_each_member's_sign": {"agree": 4, "disagree": 0}, "on_each_pair's_order": {"agree": 6, "disagree": 0}, "mean_difference": -0.35, "mean_absolute_difference_as_percent_of_the_mean_size": 1.1, "mean_absolute_difference_in_changes_between_members_as_percent_of_their_mean_size": 15.0}}}, {"quantity": "the barrier on the lowest free path found, in meV per formula unit", "methods_and_checks": ["DFT, from structures that the learned potential PET-MAD proposed. Each semilocal functional has its own relaxations, and any other method is a single point on those of r²SCAN+rVV10. A barrier is its top over the starting state, so it leaves out the larger climb from any lower structure on the way. On a free path the rows of atoms needn't reverse in step, so its barrier depends on the cell's size. The main method is r²SCAN+rVV10. The other methods have only the saddle that is highest in the main one. Barriers have no measured values. The nearest checks against measurements follow, for r²SCAN+rVV10. The steepest slope of a uniform reversal's energy against its polarisation, in stress-free cells, against alloy films' coercive fields: 4.0 times as large on 9 values (mark 50%). This missed our marks. In clamped AlScN it's 6 times. Films switch by nuclei and moving walls. That slope's relative changes, against those of coercive fields: the changes are 39% off; 12 of 14 go the right way. This met our marks."], "members": [{"member": "n = 0 (Al32Sc16N48)", "r²SCAN+rVV10": 60.0, "r²SCAN": 58.1, "PBEsol": 56.9, "HSE06": 56.9}, {"member": "n = 1 (Al31Sc16CaN47O)", "note": "Its own record lists a doubt. In LDA no saddle was found near the free path's top, so it has no value there.", "r²SCAN+rVV10": 65.0, "r²SCAN": 62.2, "PBEsol": 61.2, "HSE06": 61.2}, {"member": "n = 2 (Al30Sc16Ca2N46O2)", "note": "Its own record lists a doubt. In LDA no saddle was found near the free path's top, so it has no value there.", "r²SCAN+rVV10": 63.6, "r²SCAN": 63.3, "PBEsol": 55.0, "HSE06": 61.6}, {"member": "n = 4 (Al28Sc16Ca4N44O4)", "r²SCAN+rVV10": 62.7, "r²SCAN": 63.9, "PBEsol": 52.0, "LDA": 48.8, "HSE06": 61.1}]}, {"quantity": "the polarisation that reverses by the layered hexagonal structure, in μC/cm²", "methods_and_checks": ["DFT, from structures that the learned potential PET-MAD proposed. Each semilocal functional has its own relaxations, and any other method is a single point on those of r²SCAN+rVV10. The nearest checks against measurements follow, for r²SCAN+rVV10. The polarisation, against the remanent one of AlScN, AlBN, AlYN, AlGdN, GaScN and ZnMgO films: 7% off on 15 values (mark 10%); the changes are 37% off; 6 of 6 go the right way. This met our marks."], "members": [{"member": "n = 0 (Al32Sc16N48)", "r²SCAN+rVV10": 110.5, "r²SCAN": 111.3, "PBEsol": 108.4, "LDA": 108.6}, {"member": "n = 1 (Al31Sc16CaN47O)", "r²SCAN+rVV10": 107.0, "r²SCAN": 108.0, "PBEsol": 104.8, "LDA": 104.7}, {"member": "n = 2 (Al30Sc16Ca2N46O2)", "r²SCAN+rVV10": 101.1, "r²SCAN": 102.4, "PBEsol": 98.4, "LDA": 97.9}, {"member": "n = 4 (Al28Sc16Ca4N44O4)", "r²SCAN+rVV10": 99.0, "r²SCAN": 100.0, "PBEsol": 97.0, "LDA": 96.8}], "agreement": {"margin": 0.3, "all methods": {"on_each_member's_sign": {"agree": 4, "disagree": 0}, "on_each_pair's_order": {"agree": 6, "disagree": 0}}, "r²SCAN against r²SCAN+rVV10": {"on_each_member's_sign": {"agree": 4, "disagree": 0}, "on_each_pair's_order": {"agree": 6, "disagree": 0}, "mean_difference": 1.03, "mean_absolute_difference_as_percent_of_the_mean_size": 1.0, "mean_absolute_difference_in_changes_between_members_as_percent_of_their_mean_size": 3.7}, "PBEsol against r²SCAN+rVV10": {"on_each_member's_sign": {"agree": 4, "disagree": 0}, "on_each_pair's_order": {"agree": 6, "disagree": 0}, "mean_difference": -2.25, "mean_absolute_difference_as_percent_of_the_mean_size": 2.2, "mean_absolute_difference_in_changes_between_members_as_percent_of_their_mean_size": 5.4}, "LDA against r²SCAN+rVV10": {"on_each_member's_sign": {"agree": 4, "disagree": 0}, "on_each_pair's_order": {"agree": 6, "disagree": 0}, "mean_difference": -2.4, "mean_absolute_difference_as_percent_of_the_mean_size": 2.3, "mean_absolute_difference_in_changes_between_members_as_percent_of_their_mean_size": 9.9}}}]}